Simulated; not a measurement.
{"material": "amorphous SiO₂/largely crystalline HfO₂ with an oxide layer of 50% B and 50% Ca", "family": "dipole layers between amorphous silica and largely crystalline hafnia", "design": {"dopant": "Ca", "codopant": "B", "share": 50}, "added_cations_1e14_per_cm2": {"B": 3.63, "Ca": 3.63}, "method": "Learned potentials made this structure. NEP89 quenched the two films, and PET-MAD relaxed them, and then, with every mass set to 25 u, melted the middle of the stack at 5000 K, held it at 3200 K for 4.5 ps, cooled it to 1400 K in 9 ps and then to 100 K, and relaxed it. r²SCAN at 500 eV (PAW, Γ point, dipole correction) then relaxed it for up to 12 steps, towards 0.12 eV/Å. Atoms tagged 0 stayed where the potentials put them, and those tagged 2 moved as one body. The undoped stacks' and crystalline oxides' values were calculated beforehand in the DFT code, with the same PAW files. A threshold shift is the vacuum step of a blank, which is the same stack with a layer of HfO₂, less this stack's.", "check_against_measurements": "This method missed its check: for six elements, differences between mean shifts were 0.32 V off, where 0.25 was allowed and predicting no change gives 0.44. That supports a large change's direction, and not its size. The other quantities are unchecked. No measured shift was compared for B. No measured shift was compared for Ca.", "limits": "There is no silicon channel, gate metal or fixed charge, and the layer was put at the interface by hand. The potentials have no explicit long-range electrostatics. PET-MAD's energies favour large dipoles more than r²SCAN's do, so it probably exaggerates differences between layers. The slab's free faces can set its gap. The melt's height is fixed by an assumed volume for each oxide, which the added thickness mostly repeats.", "note": "This is one small glass. Its step scatters from glass to glass by 0.6 to 1.2 V, depending on the layer, so only the mean of many is a prediction. A state's shares are as the DFT code divides it among the atoms, and another division would give other shares.", "zero_of_the_shifts": "The blank only adds HfO₂ to HfO₂, which should shift nothing, yet its vacuum step lies 0.26 ± 0.05 V from that of the stack with no layer, for an unknown cause. So the zero of these shifts is unsure by about that much, and those from the blank were mostly more negative than the measured ones.", "threshold_shift_of_all_cells_V": {"mean": -0.657, "standard_error": 0.076, "cells": 128, "mean_from_the_stack_with_no_layer": -0.392}, "r2SCAN": {"vacuum_step_hafnia_less_silica_eV": -0.642, "slab_gap_eV": 3.901, "highest_filled_state_shares": {"O": 0.94, "Si": 0.04, "Hf": 0.01, "B": 0.0, "Ca": 0.01}, "lowest_empty_state_shares": {"O": 0.4, "Si": 0.0, "Hf": 0.6, "B": 0.0, "Ca": 0.0}, "threshold_shift_V": -1.253, "largest_force_left_eV_per_angstrom": 0.061, "dopants": {"B": {"effective_coordination_number": 2.97, "oxygen_bond_angstrom": 1.368, "share_of_its_oxygens_on_Si": 0.18, "share_of_its_oxygens_on_Hf": 0.73}, "Ca": {"effective_coordination_number": 5.51, "oxygen_bond_angstrom": 2.373, "share_of_its_oxygens_on_Si": 0.41, "share_of_its_oxygens_on_Hf": 0.64}}, "Si_O_Si_bridges": 41, "oxygens_on_one_Si": 14, "O_O_bonds": 0}, "structure_from_the_learned_potentials": {"cell_angstrom": [10.5, 10.5, 29.0], "elements": "O O O O Si Si O Si Si Si Si O O Si O O O O Si O O O Si O O O Si Si O Si Si Si Si O O O O Si O O O Si O Si O O O O Si O O O O O O Si Si O Si O O O O O Si O O O O Si O O Hf O O O O O O O O O O O O O O Hf O Hf O Hf O O Hf O O O O O Hf Hf O Hf O O O O O Hf O Hf Hf Hf O Hf O Hf O Hf O O O O O O Hf Hf Hf O Hf O O O Hf Hf Hf O O O O Hf Hf O O O B Ca O B Ca O O O O Ca B O O O Ca B", "tags": "111001101011111101001001001001000101011101111011100000110100111010100101112111121122211222112212121121212222222112221212121211122212112121121112111111111111111111", "positions_angstrom": [[3.908, 2.126, 11.992], [8.015, 6.768, 13.069], [3.373, 4.571, 12.175], [1.158, 9.436, 7.474], [10.282, 9.322, 8.28], [6.515, 7.222, 12.585], [1.495, 2.731, 13.051], [3.871, 9.848, 6.788], [2.62, 3.109, 12.008], [7.702, 5.45, 6.739], [4.398, 10.498, 9.519], [3.749, 6.88, 10.867], [1.324, 5.708, 11.095], [9.474, 7.46, 13.416], [5.941, 0.651, 11.996], [1.83, 3.138, 10.575], [6.388, 6.367, 6.54], [7.22, 1.595, 15.346], [8.786, 3.986, 9.132], [4.925, 8.612, 6.618], [10.284, 4.481, 9.388], [4.45, 1.598, 9.109], [5.206, 7.167, 7.301], [8.338, 10.442, 11.011], [5.641, 7.363, 8.866], [8.546, 9.056, 5.7], [4.304, 0.548, 12.252], [4.771, 2.083, 7.596], [7.656, 3.997, 6.005], [1.234, 4.527, 9.996], [1.164, 9.407, 5.862], [3.706, 4.853, 8.196], [9.131, 0.048, 6.103], [4.829, 4.93, 9.427], [3.899, 6.18, 7.26], [8.074, 3.674, 10.532], [9.299, 10.493, 7.732], [6.783, 10.054, 11.096], [6.666, 3.366, 13.286], [8.3, 4.048, 15.15], [9.624, 7.906, 7.819], [9.859, 9.878, 11.318], [2.277, 6.76, 13.216], [6.999, 3.09, 14.809], [3.701, 10.269, 10.945], [0.422, 7.996, 5.454], [0.315, 0.476, 12.0], [6.164, 6.13, 11.347], [5.138, 6.416, 10.119], [3.931, 3.467, 7.364], [6.352, 2.299, 7.464], [4.395, 0.877, 6.553], [0.125, 0.099, 5.396], [2.744, 9.601, 5.603], [9.772, 7.947, 14.885], [0.373, 1.507, 13.315], [9.46, 7.758, 6.184], [9.754, 8.555, 12.256], [7.792, 2.586, 6.81], [8.871, 6.288, 5.963], [3.663, 2.161, 14.952], [5.98, 10.07, 9.655], [6.879, 6.593, 15.706], [8.246, 1.367, 5.821], [7.727, 0.606, 16.511], [8.867, 2.793, 8.021], [9.487, 2.214, 13.46], [2.251, 5.004, 8.895], [7.91, 5.144, 8.345], [2.729, 6.055, 11.837], [3.472, 9.816, 8.376], [10.472, 9.44, 9.87], [3.761, 0.761, 19.373], [3.733, 5.776, 15.711], [1.449, 9.475, 23.601], [9.47, 5.049, 17.47], [2.89, 7.863, 17.811], [5.967, 3.757, 15.967], [8.135, 9.591, 19.944], [6.691, 5.977, 23.604], [2.914, 9.442, 19.946], [4.296, 4.148, 18.375], [1.763, 7.724, 21.784], [9.506, 9.48, 23.551], [9.503, 5.984, 23.558], [8.46, 7.818, 17.75], [2.885, 6.234, 19.987], [5.544, 0.727, 23.172], [4.294, 4.234, 21.591], [8.136, 5.98, 22.082], [5.607, 7.456, 17.795], [7.232, 7.704, 19.211], [4.293, 0.727, 21.586], [7.019, 4.229, 21.788], [10.005, 8.76, 16.712], [7.018, 0.728, 21.788], [5.68, 6.232, 19.911], [4.249, 5.987, 23.549], [8.256, 6.054, 20.004], [0.271, 5.568, 19.268], [5.547, 4.228, 23.176], [6.815, 0.509, 19.2], [7.017, 7.729, 21.79], [5.613, 4.254, 19.728], [1.766, 0.727, 21.784], [9.546, 0.728, 21.598], [9.505, 2.478, 23.553], [6.692, 9.479, 23.604], [1.764, 4.231, 21.778], [2.881, 9.476, 22.068], [4.25, 9.48, 23.541], [9.854, 0.972, 19.405], [2.869, 0.372, 15.261], [0.301, 0.726, 23.179], [9.545, 4.231, 21.599], [5.543, 7.728, 23.176], [3.506, 1.219, 17.382], [0.302, 4.227, 23.18], [1.083, 0.702, 14.531], [0.299, 7.726, 23.182], [0.071, 9.866, 18.542], [1.448, 5.973, 23.602], [3.838, 8.988, 15.93], [1.448, 2.48, 23.595], [5.405, 7.341, 13.714], [2.768, 2.276, 20.003], [7.591, 5.109, 16.634], [2.884, 5.978, 22.07], [8.134, 9.479, 22.08], [4.251, 2.479, 23.54], [9.13, 4.192, 19.429], [6.692, 2.478, 23.6], [5.537, 9.443, 19.55], [5.467, 1.945, 19.492], [8.136, 2.478, 22.078], [4.201, 7.668, 19.377], [2.883, 2.48, 22.066], [6.411, 0.051, 17.287], [8.208, 2.33, 20.057], [9.546, 7.725, 21.598], [10.455, 6.122, 13.299], [4.097, 3.066, 16.606], [5.044, 7.267, 15.753], [4.293, 7.727, 21.588], [1.608, 9.34, 16.369], [3.794, 10.358, 13.563], [1.213, 6.179, 13.896], [8.892, 4.166, 12.805], [2.344, 4.112, 16.632], [10.408, 5.934, 17.982], [5.958, 3.313, 11.259], [7.217, 4.22, 18.474], [1.389, 5.581, 15.085], [0.115, 2.761, 19.107], [8.448, 1.209, 17.909], [2.074, 4.206, 19.074], [2.495, 5.197, 15.814], [8.782, 10.1, 15.924], [0.42, 7.017, 17.419], [6.633, 8.605, 11.754], [0.981, 7.876, 19.555], [2.734, 8.677, 16.756]]}, "structure_after_r2SCAN": {"cell_angstrom": [10.5, 10.5, 29.0], "elements": "O O O O Si Si O Si Si Si Si O O Si O O O O Si O O O Si O O O Si Si O Si Si Si Si O O O O Si O O O Si O Si O O O O Si O O O O O O Si Si O Si O O O O O Si O O O O Si O O Hf O O O O O O O O O O O O O O Hf O Hf O Hf O O Hf O O O O O Hf Hf O Hf O O O O O Hf O Hf Hf Hf O Hf O Hf O Hf O O O O O O Hf Hf Hf O Hf O O O Hf Hf Hf O O O O Hf Hf O O O B Ca O B Ca O O O O Ca B O O O Ca B", "tags": "111001101011111101001001001001000101011101111011100000110100111010100101112111121122211222112212121121212222222112221212121211122212112121121112111111111111111111", "positions_angstrom": [[3.846, 2.203, 11.973], [7.944, 6.839, 13.115], [3.277, 4.655, 12.193], [1.158, 9.436, 7.474], [10.282, 9.322, 8.28], [6.45, 7.314, 12.642], [1.421, 2.801, 13.048], [3.871, 9.848, 6.788], [2.558, 3.184, 12.023], [7.702, 5.45, 6.739], [4.368, 10.504, 9.531], [3.691, 6.92, 10.821], [1.259, 5.772, 11.054], [9.396, 7.566, 13.422], [5.879, 0.743, 11.951], [1.78, 3.184, 10.584], [6.388, 6.367, 6.54], [7.065, 1.612, 15.188], [8.786, 3.986, 9.132], [4.925, 8.612, 6.618], [10.276, 4.507, 9.339], [4.45, 1.598, 9.109], [5.206, 7.167, 7.301], [8.289, 10.503, 10.966], [5.641, 7.363, 8.866], [8.546, 9.056, 5.7], [4.241, 0.631, 12.245], [4.771, 2.083, 7.596], [7.656, 3.997, 6.005], [1.204, 4.566, 9.982], [1.164, 9.407, 5.862], [3.706, 4.853, 8.196], [9.131, 0.048, 6.103], [4.824, 4.947, 9.44], [3.899, 6.18, 7.26], [8.062, 3.684, 10.523], [9.299, 10.493, 7.732], [6.741, 10.111, 11.108], [6.491, 3.451, 13.207], [8.126, 4.065, 15.066], [9.624, 7.906, 7.819], [9.807, 9.939, 11.292], [2.205, 6.884, 13.159], [6.816, 3.123, 14.72], [3.648, 10.323, 10.951], [0.422, 7.996, 5.454], [0.262, 0.547, 11.955], [6.103, 6.242, 11.389], [5.104, 6.447, 10.13], [3.931, 3.467, 7.364], [6.352, 2.299, 7.464], [4.395, 0.877, 6.553], [0.125, 0.099, 5.396], [2.744, 9.601, 5.603], [9.676, 8.106, 14.87], [0.278, 1.59, 13.261], [9.46, 7.758, 6.184], [9.66, 8.632, 12.235], [7.792, 2.586, 6.81], [8.871, 6.288, 5.963], [3.527, 2.293, 14.986], [5.936, 10.053, 9.673], [6.732, 6.636, 15.927], [8.246, 1.367, 5.821], [7.551, 0.76, 16.475], [8.867, 2.793, 8.021], [9.39, 2.3, 13.35], [2.251, 5.004, 8.895], [7.91, 5.144, 8.345], [2.655, 6.132, 11.808], [3.472, 9.816, 8.376], [10.447, 9.456, 9.869], [3.534, 0.94, 19.42], [3.62, 6.014, 15.783], [1.194, 9.729, 23.608], [9.269, 5.223, 17.449], [2.725, 8.064, 17.84], [5.816, 3.729, 15.94], [7.841, 9.858, 19.93], [6.437, 6.231, 23.611], [2.613, 9.661, 19.969], [4.115, 4.452, 18.31], [1.509, 7.979, 21.791], [9.252, 9.734, 23.558], [9.248, 6.238, 23.565], [8.393, 8.088, 17.826], [2.67, 6.488, 19.99], [5.289, 0.981, 23.179], [4.039, 4.488, 21.598], [7.881, 6.234, 22.089], [5.462, 7.856, 17.858], [7.109, 7.936, 19.197], [4.039, 0.981, 21.593], [6.765, 4.483, 21.795], [9.893, 8.953, 16.7], [6.764, 0.982, 21.795], [5.47, 6.498, 19.908], [3.995, 6.241, 23.556], [8.041, 6.271, 20.007], [0.052, 5.772, 19.246], [5.293, 4.483, 23.182], [6.572, 0.834, 19.166], [6.763, 7.983, 21.797], [5.348, 4.523, 19.731], [1.512, 0.981, 21.791], [9.291, 0.983, 21.605], [9.251, 2.732, 23.56], [6.438, 9.733, 23.611], [1.51, 4.485, 21.785], [2.627, 9.73, 22.075], [3.996, 9.734, 23.548], [9.613, 1.186, 19.389], [2.738, 0.505, 15.254], [0.046, 0.981, 23.186], [9.29, 4.485, 21.606], [5.289, 7.982, 23.183], [3.268, 1.336, 17.404], [0.047, 4.482, 23.186], [0.952, 0.784, 14.495], [0.044, 7.98, 23.189], [-0.128, 10.102, 18.532], [1.193, 6.228, 23.609], [3.689, 9.14, 15.932], [1.194, 2.735, 23.602], [5.38, 7.448, 13.808], [2.582, 2.542, 20.012], [7.425, 5.048, 16.619], [2.63, 6.232, 22.078], [7.879, 9.733, 22.087], [3.996, 2.733, 23.547], [8.91, 4.41, 19.458], [6.438, 2.732, 23.606], [5.146, 9.922, 19.544], [5.216, 2.255, 19.418], [7.881, 2.732, 22.085], [4.011, 7.944, 19.414], [2.628, 2.734, 22.073], [6.213, 0.29, 17.26], [7.963, 2.531, 20.046], [9.292, 7.98, 21.605], [10.388, 6.248, 13.285], [3.942, 3.13, 16.684], [4.948, 7.459, 15.835], [4.038, 7.981, 21.595], [1.464, 9.511, 16.379], [3.732, 10.49, 13.579], [1.151, 6.318, 13.869], [8.781, 4.27, 12.806], [2.24, 4.251, 16.591], [10.21, 6.116, 17.95], [5.934, 3.232, 11.161], [6.998, 4.404, 18.516], [1.324, 5.749, 15.067], [-0.114, 2.978, 19.148], [8.257, 1.468, 17.831], [1.88, 4.441, 19.061], [2.413, 5.366, 15.823], [8.594, 10.214, 15.937], [0.26, 7.174, 17.371], [6.583, 8.713, 11.85], [0.791, 8.07, 19.547], [2.59, 8.849, 16.766]]}, "run_times": ["melt and quench of 2 cells with the learned potential PET-MAD, 64 runs (162 atoms): 2,116 to 6,489 s each on 4 vCPUs (AMD EPYC, Intel Xeon).", "r²SCAN relaxation, 128 runs (162 atoms): 113 to 1,052 s each on 16 vCPUs (AMD EPYC, Intel Xeon).", "HSE06 single point, 4 runs (162 atoms): 430 to 796 s each on 16 vCPUs (AMD EPYC, Intel Xeon)."]}